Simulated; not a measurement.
{"formula": "HfCuZn4", "space_group": "P4/mmm", "property": "relaxed structure and formation energy", "method": {"name": "r²SCAN", "program": "dft", "known_error": "On alloys and other crystals with few anions or none in our tests, it missed measured formation enthalpies by 0.05 eV per atom and volumes by 1.5% on average. Its competing phases and elements may have used any of our builds. Put on one zero, their energies agreed within 0.13 meV per atom in nine of ten, but about one magnetic run in fifty ended in another state."}, "notes": ["A learned potential took the relaxation's first steps, and DFT finished it. No distortion of lower symmetry was looked for, except any that an order of spins or orbitals brings, so the crystal may be unstable against one.", "The values with spin–orbit coupling rest on a further run, with no atom moved. All the others leave it out.", "The hull is built from a list of measured and predicted phases of these elements, in the same method. Most of those were relaxed by a learned potential and then loosely by DFT, which in a few left the potential's cell as it was.", "In our tests the cohesive energies of 22 transition metals missed by 0.4 eV per atom on average, and a compound carries its elements' errors in proportion.", "The states at the Fermi level are averaged over about 0.1 eV.", "A label such as Zn1 counts that element's sites, in the structure's order.", "The formation energy is relative to hcp Hf, fcc Cu and hcp Zn.", "Our list of phases has no other structure of this formula, so none was compared."], "structure": {"cell": {"a": 2.984, "c": 9.865}, "sites": [["Hf", "1a", 0, 0, 0], ["Cu", "1d", 0.5, 0.5, 0.5], ["Zn", "2g", 0, 0, 0.3563], ["Zn", "2h", 0.5, 0.5, 0.1991]], "relaxed_in": "r²SCAN", "before_relaxation": {"source": "a calculated one from the Alexandria database", "space_group": "P4/mmm", "cell": {"a": 2.997, "c": 10.211}, "sites": [["Hf", "1a", 0, 0, 0], ["Cu", "1d", 0.5, 0.5, 0.5], ["Zn", "2g", 0, 0, 0.3569], ["Zn", "2h", 0.5, 0.5, 0.1952]]}}, "values": {"formation_energy_eV_per_atom": -0.13, "energy_above_hull_meV_per_atom": 78, "cohesive_energy_eV_per_atom": 2.82, "band_gap_eV": 0.0, "states_at_fermi_level_per_eV_per_atom": 0.34, "unenhanced_sommerfeld_coefficient_mJ_per_K2_per_mol_of_atoms": 0.81, "density_g_per_cm3": 9.52, "volume_Å3_per_atom": 14.64, "magnetic_order": "none", "formation_energy_with_spin_orbit_eV_per_atom": -0.129, "band_gap_with_spin_orbit_eV": 0.0, "states_at_fermi_level_with_spin_orbit_per_eV_per_atom": 0.35, "dimensions_of_bonding": 3, "is_polar": false, "nearest_neighbours_Å": {"Cu–Zn": 2.54, "Zn–Zn": 2.62, "Hf–Zn": 2.88}, "neighbours": {"Hf": "8 Zn at 2.88 Å and 4 Hf at 2.98 Å [cuboctahedron]", "Cu": "10 Zn (8 at 2.54 and 2 at 2.97 Å) and 4 Cu at 2.98 Å", "Zn1": "4 Cu at 2.54 Å and 9 Zn (4 at 2.62, 1 at 2.84 and 4 at 2.98 Å)", "Zn2": "8 Zn (4 at 2.62 and 4 at 2.98 Å), 4 Hf at 2.88 Å and 1 Cu at 2.97 Å"}, "lowest_mixture_of_other_formulas": [{"formula": "Hf6Zn23", "space_group": "Fm-3m", "share_of_atoms": 0.425, "formation_energy_eV_per_atom": -0.219, "structure_is_from": "Alexandria"}, {"formula": "Hf6Cu7Zn16", "space_group": "Fm-3m", "share_of_atoms": 0.381, "formation_energy_eV_per_atom": -0.238, "structure_is_from": "the Materials Project"}, {"formula": "Cu5Zn8", "space_group": "I-43m", "share_of_atoms": 0.194, "formation_energy_eV_per_atom": -0.126, "structure_is_from": "the Materials Project"}], "energy_above_that_mixture_meV_per_atom": 78}, "notes_on_the_results": {"notes": ["No lower state came from starting with parallel or opposed spins."]}, "run_times": {"relaxation_and_ground_state": ["The learned potential PET-MAD, first guess at the structure, which DFT may not use (6 atoms): 17 s on 4 vCPUs (AMD EPYC).", "r²SCAN single point, 11 runs: from 6 s (6 atoms, 400 k-points, light settings) to 27 s (12 atoms, 200 k-points, spin-polarised, light settings) on 4 vCPUs, summing to 2.7 min.", "r²SCAN relaxation (6 atoms, 432 k-points, 6 steps): 14 s on 4 vCPUs (Intel Xeon).", "r²SCAN relaxation (6 atoms, 972 k-points, 4 steps): 7 s on 16 vCPUs (AMD EPYC).", "r²SCAN single point with band energies (6 atoms, 484 k-points, bands at 241 k-points): 14 s on 4 vCPUs (Intel Xeon).", "r²SCAN single point with density of states (6 atoms, 200 k-points, 1,600-point k-mesh for the density of states): 13 s on 4 vCPUs (AMD EPYC).", "r²SCAN+SOC single point with density of states (6 atoms, 200 k-points, 1,600-point k-mesh for the density of states): 12 s on 16 vCPUs (AMD EPYC).", "Together these used 20 vCPU-minutes."]}}